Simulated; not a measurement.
{"formula": "YbRh3B2", "space_group": "P6/mmm", "property": "magnetic ground state among collinear orders", "method": {"name": "r²SCAN", "program": "dft", "known_error": "On compounds of Ce, Yb and the actinides in our tests, it told rightly whether a magnet has a net moment or is an antiferromagnet in 29 of 41, and gave moments to 30 of 43 that have no magnetic order."}, "notes": ["The moments are spins alone, and a site's is that within a sphere whose radius is about 0.4 of its atom's shortest bond.", "The values with spin–orbit coupling rest on a further run, with no atom moved and the spins started along c. All the others leave it out.", "r²SCAN binds trivalent Yb too weakly, by about 0.6 eV for each Yb atom beyond its usual error, and divalent YbCl₂ by 0.4, in our tests against measurement. It also puts Yb's filled 4f levels too high, which narrows the gap of a compound of divalent Yb or closes it."], "caution": "Some of these results are doubtful; see the notes after them.", "values": {"magnetic_order": "antiferromagnetic", "kind_of_order_is_decided_in_this_method": false, "net_moment_μB_per_formula_unit": 0.0, "site_moments_μB": {"Yb": [0.24, -0.24]}, "with_spin_orbit": {"sizes_of_spin_moments_μB": {"Yb": 0.21}}, "without_it_on_the_same_k_points": {"sizes_of_spin_moments_μB": {"Yb": 0.26}}, "list_of_orders": [{"order": "the ground state's order (spins opposed in all of the Yb–Yb pairs at 2.94 Å and none at 5.53 Å)", "energy_meV_per_magnetic_atom": -3.1}, {"order": "spins opposed in all of the Yb–Yb pairs at 2.94 Å and 2/3 at 5.53 Å", "energy_meV_per_magnetic_atom": -3.0}, {"order": "spins opposed in none of the Yb–Yb pairs at 2.94 Å and 2/3 at 5.53 Å", "energy_meV_per_magnetic_atom": -1.0}, {"order": "parallel spins", "energy_meV_per_magnetic_atom": 0}]}, "structure": {"cell": {"a": 5.532, "c": 2.936}, "sites": [["Yb", "1a", 0, 0, 0], ["Rh", "3g", 0.5, 0, 0.5], ["B", "2c", "1/3", "2/3", 0]], "relaxed_in": "r²SCAN", "starting_structure": "a calculated one from the Materials Project"}, "ground_state": {"method": "r²SCAN", "program": "dft", "energy_above_hull_meV_per_atom": 0}, "notes_on_the_results": {"notes": ["By their coarse meshes of k-points, the list's energies can be several meV off.", "The magnetic order is undecided, since the lowest states are too close to rank with confidence. The values are for one of them. Spins are opposed in all of the Yb–Yb pairs at 2.94 Å. The spins form alternating (001) layers, 2.9 Å apart. DFT often gives a metal weak moments that the real one lacks, so this one's may not be real.", "This is the lowest state found from five collinear starts. The list's distances and energies, per Yb, are from rougher runs with fewer k-points, on the structure relaxed from parallel spins. With the full k-points, and relaxed only where that promised a gain, this state lies 2.4 meV per Yb below parallel spins. Relaxing this order promised next to no gain, so its structure is the one to which the parallel start relaxed. The list leaves out the state without moments, which lies at +6.3.", "Spin–orbit coupling takes the ground state's density of states at the Fermi level from 0.65 to 1.09 per eV per atom. So large a change may come from a sharp peak, and is then unreliable."]}}